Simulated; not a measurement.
{"formula": "Cd3SiO5", "space_group": "P4/nmm", "property": "point defect", "of": {"defect": "Dy on Cd's site", "site": ["Cd", "4d", 0, 0, 0]}, "method": {"name": "HSE06 supercell at one k-point, with the atoms held where r²SCAN left them after a search in PBEsol, and corrected for its size, with the 4f electrons of Dy held in the core, as many as Dy³⁺ has", "program": "VASP 6.6.1, with our DFT code for the band gap and the permittivities, and pydefect 0.10.1 for the correction", "known_error": "This sort of defect wasn't checked systematically, but donors' levels deeper than 0.1 eV were 0.3 eV from measured ones on average, and anion vacancies' 0.5 eV; any level at which the 4f shell of Dy gains or loses an electron is missing, and so is any charge that needs one."}, "notes": ["Charges from +1 to −1 were calculated, in a supercell of 72 atoms whose images lie 10.0 Å apart. There, at one mean-value k-point, away from Γ, VASP relaxed eleven defect structures with PBEsol, and then, with r²SCAN, the best at each charge that the defect held. A relaxation stops, often at its first step in the second functional, once it is predicted to gain under 4 meV more in the first or 8 meV in the second, and that gain is counted. One that runs out of steps may have up to 50 meV left. The size correction (after Kumagai and Oba) uses a static permittivity of 9.4 to 19.2 by axis. Of two sites it is on the one that is lowest at a charge of +1, by 0.03 eV in PBEsol. Its other charges were started only there, and on another site its levels may differ.", "Only the nearest neighbours are listed, so longer bonds may be left out.", "The remaining notes are on the crystal's structure and ground state.", "The gap of an oxide of Zn, Cd, In or tetravalent Sn in r²SCAN is often half the real one."], "caution": "Some of these results are doubtful; see the notes after them.", "structure": {"origin_choice": 2, "cell": {"a": 6.827, "c": 4.997}, "sites": [["Cd", "2c", 0.25, 0.25, 0.4647], ["Cd", "4d", 0, 0, 0], ["Si", "2b", 0.75, 0.25, 0.5], ["O", "2c", 0.25, 0.25, 0.8938], ["O", "8i", 0.25, 0.5607, 0.3008]], "relaxed_in": "r²SCAN", "starting_structure": "a calculated one from the Materials Project"}, "values": {"host_band_gap_eV": 2.52, "stable_charges": [1, 0], "further_charges_may_be_stable": true, "transition_levels": [{"charges": "+1/0", "above_valence_band_eV": 2.5, "below_conduction_band_eV": 0.02, "kind": "shallow donor"}]}, "ground_state": {"method": "r²SCAN", "program": "our DFT code", "energy_above_hull_meV_per_atom": 1, "magnetic_order": "none"}, "notes_on_the_results": {"notes": ["VASP then ran HSE06 on two of the defect's structures and on the perfect cell, with the atoms held. Those are the states that were stable in r²SCAN or might become so, and the hybrid hasn't tested any other charge. The valence-band top is the perfect cell's highest level, moved by r²SCAN's step from its k-point to the true top, and the gap of 2.5 eV is HSE06's by our DFT code.", "As the Fermi level rises through the gap, the defect's charge goes from +1 to 0. (+1/0) is shallow: no deeper state of its electron was found, and a hydrogen-like model with a calculated band mass of 0.28 free-electron masses binds it by roughly 0.017 eV. No negative state was found to be stable in the gap.", "Counting from the valence-band top, the study from r²SCAN's energies, in the same gap, has (+1/0) shallow, about 0.017 eV from the conduction-band bottom by a hydrogen-like model.", "At a charge of +1, it has 6 O at 2.28 Å, where Cd had 6 O at 2.31 to 2.47 Å.", "In HSE06 some of the charge is in a band at a charge of 0, so that state is left out.", "The 4f electrons of Dy are held in the core, so any band edge, level or trapping that they would bring is left out. At a charge of −1 the extra electrons spread widely from each of the search's usual starting structures that settled in PBEsol, whose conduction band lies too low. So four distorted starting structures were relaxed again at a k-point where that band lies 1.10 eV higher. None gave a settled structure with those electrons localised in the gap. A DX centre isn't ruled out.", "These further numbers aren't settled. A state at a charge of 0 isn't counted, since some of the charge is in a band. If it is counted, then by HSE06's own states, at +1 and 0, (+1/0) lies 0.51 eV inside the conduction band. The energy of so spread an electron depends on the cell. At its one k-point, the perfect crystal's lowest empty level lies 0.76 eV above the conduction-band bottom, and the electron gains up to 0.14 eV by exchange with itself.", "A shallow level's depth isn't the hybrid's own, since the model takes its mass and permittivity from the study in r²SCAN. HSE06 often makes so wide a gap too narrow, by a few tenths of an eV or, in the widest, by over 2 eV, so levels may lie further from one edge or both than is given, and one just inside the true gap may be missed."]}, "run_times": {"this_property": ["Our DFT code, r²SCAN single point (18 atoms, 48 k-points): 8 s on 4 vCPUs (Intel Xeon 6975P-C).", "Our DFT code, HSE06 single point with band energies (18 atoms, 54 k-points, bands at 1 k-point): 34 s on 16 vCPUs (AMD EPYC).", "Our DFT code, r²SCAN single point with band energies (18 atoms, 108 k-points, bands at 4 k-points): 18 s on 4 vCPUs (AMD EPYC).", "Our DFT code, r²SCAN DFPT Γ-point phonons, permittivity and Born charges with their ground state (18 atoms, 72 k-points, further k-points of its own for the field's response): 83 s on 16 vCPUs (AMD EPYC).", "pydefect, finite-size charge corrections, 11 runs: 2 to 3 s each on 4 vCPUs, summing to 30 s.", "Its runs, timed or not, include those on the perfect crystal, and the semilocal search for the defect's structures."]}}